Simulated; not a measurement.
{"formula": "BaBiVO5", "space_group": "P-1", "property": "electric field gradients and quadrupole couplings", "method": {"name": "r²SCAN", "program": "dft", "known_error": "In our tests on 74 crystals, 83 quadrupole couplings of various elements lay typically 10% from the measured ones, and within 25% four times in five, though small ones can be far off."}, "notes": ["The gradients are for atoms at rest. Vzz is the tensor's principal value of largest size. A coupling is the size of eQVzz/h, for the isotope's tabulated quadrupole moment Q (Stone, IAEA, INDC(NDS)-0833, 2021, and for Bi arXiv:2503.19488). A site's number counts its element's sites in the structure's order. The gradients are calculated with harder PAW data than usual, which can change the gradients at elements other than Bi by about a tenth.", "Spin–orbit coupling is left out, which can move the gradients at and beside Bi. In our tests it moved some heavy elements' by next to nothing, and Bi's in Bi₂Se₃ by over half.", "The remaining notes are on the crystal's structure and ground state.", "With spin–orbit coupling a gap in r²SCAN is usually too narrow, so it needn't be nearer the real one than the gap without."], "structure": {"cell": {"a": 6.182, "b": 7.26, "c": 7.247, "alpha": 106.83, "beta": 101.57, "gamma": 109.85}, "sites": [["Ba", "2i", 0.1899, 0.3349, 0.1258], ["Bi", "2i", 0.3939, 0.9572, 0.7473], ["V", "2i", 0.1756, 0.3571, 0.652], ["O", "2i", 0.0369, 0.1827, 0.4018], ["O", "2i", 0.0339, 0.6413, 0.2328], ["O", "2i", 0.2737, 0.9685, 0.9989], ["O", "2i", 0.3432, 0.6066, 0.6607], ["O", "2i", 0.3814, 0.2949, 0.7927]], "relaxed_in": "r²SCAN", "starting_structure": "a guess, made by putting other elements into another crystal's structure, and relaxing or resizing it with learned potentials"}, "values": {"sites": {"Ba": {"Vzz_1e21_V_per_m2": 8.28, "asymmetry": 0.25, "isotope": "137Ba", "quadrupole_coupling_size_MHz": 47.2, "highest_NQR_line_MHz": 23.9}, "Bi": {"Vzz_1e21_V_per_m2": -77.0, "asymmetry": 0.37, "Vzz_axis": "towards a neighbouring O", "isotope": "209Bi", "quadrupole_coupling_size_MHz": 785, "highest_NQR_line_MHz": 129}, "V": {"Vzz_1e21_V_per_m2": 2.15, "asymmetry": 0.71, "isotope": "51V", "quadrupole_coupling_size_MHz": 2.71, "highest_NQR_line_MHz": 0.549}, "O1": {"Vzz_1e21_V_per_m2": 2.6, "asymmetry": 0.68, "isotope": "17O", "quadrupole_coupling_size_MHz": 1.61, "highest_NQR_line_MHz": 0.449}, "O2": {"Vzz_1e21_V_per_m2": 0.77, "asymmetry": 0.38, "isotope": "17O", "quadrupole_coupling_size_MHz": 0.48, "highest_NQR_line_MHz": 0.14}, "O3": {"Vzz_1e21_V_per_m2": 7.31, "asymmetry": 0.41, "isotope": "17O", "quadrupole_coupling_size_MHz": 4.52, "highest_NQR_line_MHz": 1.32}, "O4": {"Vzz_1e21_V_per_m2": 3.51, "asymmetry": 0.3, "isotope": "17O", "quadrupole_coupling_size_MHz": 2.17, "highest_NQR_line_MHz": 0.64}, "O5": {"Vzz_1e21_V_per_m2": 2.87, "asymmetry": 0.49, "isotope": "17O", "quadrupole_coupling_size_MHz": 1.78, "highest_NQR_line_MHz": 0.511}}}, "ground_state": {"method": "r²SCAN", "program": "dft", "energy_above_hull_meV_per_atom": 0, "magnetic_order": "none"}, "notes_on_the_results": {"notes": ["By Löwdin's projections, Bi's p orbital along the axis of Vzz holds 0.68 electrons, and the two across it 0.49 each on average. These counts move charge from anions to cations, so they compare only between sites with like neighbours, and to about 0.03 electron. In our tests an imbalance of under 0.2 electron followed the gradient poorly.", "The remaining notes are on the crystal's structure and ground state.", "Without spin–orbit coupling, a wide gap in r²SCAN of an oxide of Bi is typically within about 10% of the measured edge of absorption."]}, "run_times": {"this_property": ["r²SCAN single point with electric field gradients (16 atoms, 150 k-points, 800 eV cutoff): 27 s on 16 vCPUs (AMD EPYC).", "r²SCAN single point (16 atoms, 150 k-points): 16 s on 16 vCPUs (AMD EPYC).", "Together these used 11 vCPU-minutes."]}}